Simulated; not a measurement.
{"step": "cyclo[CH(O)CHCHCHCH]* + O* → cyclo[CCH(O)CHCHCH]* + OH*", "face": "Ru(10-15)", "about": "Part of a network of reactions for the thermal atomic layer deposition of Ru on itself. The slab was cut from the crystal at rev-vdW-DF2's lattice (a = 2.711, c = 4.276 Å), and is 7.2 Å thick, with its lowest 50% of atoms held. It has narrow (0001) terraces, between steps of both close-packed sorts. In rev-vdW-DF2's tests of this slab with Cl, CO and an adatom, a finer k-mesh than the energies' moved an energy of adsorption by up to 0.01 eV (0.6%), a wider cell (where the site was the same) by 0.01 eV (0.6%), and more held layers by 0.13 eV (7.0%), where the percentages are of those energies' mean size.", "method": "Plane-wave PAW DFT in our DFT code. rev-vdW-DF2 made the structures and vibrations, from starts that learned potentials proposed, and r²SCAN+rVV10, optB88-vdW and RPBE are single points on those structures. optB88-vdW is close kin to rev-vdW-DF2, so their agreement shows little, and RPBE has no dispersion, so it binds large fragments too weakly. A star marks what is adsorbed. Each fragment is alone in its cell on a clean face, where a film that grows is crowded and rough. Energies are electronic, with no zero-point energy unless they say so. The slab is Ru80, with its lowest 40 atoms held, in a cell of 1.35 nm² by 22.5 Å, with a dipole correction. Its k-mesh is 2×2 shifted for structures and 3×3 for energies, which are extrapolated from a Gaussian smearing of 0.2 eV. Each energy had a search for lower electronic states. rev-vdW-DF2's also tested for a magnet, and the other methods have spin only where it found one. Wavenumbers are with the slab held still, so by the reduced mass the stretch of a bond to one of its atoms is too low, by up to about half where that atom is much the lighter. Reactants and products are each at their lowest found, and apart, from runs that aren't among those timed here. Atoms count as bonded within 1.22 times the sum of their covalent radii plus 0.1 Å, and hollows of different stacking aren't told apart.", "search": "The learned potential PET-MAD began 18 scans and 40 guesses with the bonds half made, and refined the lowest, which it also tried at 24 other places. Another learned potential climbed from 32 copies of the lowest tops. DFT tried 3 of the lowest paths, and a lower one may exist. Moves between sites and conformers are taken to be faster than the step. One calculator jumped between all these structures, which is the likely cause of any warning on its trajectory's energy.", "known_errors": ["Against 15 barriers of small molecules on Ru, Rh, Ir and NiAl, derived from measurements (three are those of functionals that match molecular beams, one of them RPBE), the mean absolute error was 0.41 eV (46% of the mean size) in rev-vdW-DF2, 0.50 (55%) in r²SCAN+rVV10, 0.35 (39%) in optB88-vdW and 0.16 (18%) in RPBE. On average rev-vdW-DF2 put the 7 from the gas 0.56 eV (77%) too low, the 5 splittings on the surface 0.29 eV (31%) too low and the 3 recombinations 0.28 eV (22%) too high. In rev-vdW-DF2, 29 differences between them of over 0.2 eV (0.87 on average) were 58% off, and 86% had the right sign. So rev-vdW-DF2 missed our pass mark (0.2 eV and 25%, with differences under 50% off and 85% right in sign). RPBE met it. Trends between faces are barely tested. No measured case had a halogen, a precursor or a large ligand, or was on Mo or a silicide.", "A random 162 steps were searched again on PET-MAD alone, about three times as hard and from another seed. In rev-vdW-DF2 its top was over 0.1 eV lower (about 14% of a typical barrier) in 24, and that much higher in 11. Only 10 of the lower ones were converged saddles that lead to the products, and those were at most 0.5 eV lower.", "As a test of the program alone, VASP made r²SCAN+rVV10 single points on the same structures for 1099 steps of smaller fragments without spin. Its barriers differed from our DFT code's by a mean 0.004 eV (0.6% of their mean size), and by at most 0.03."], "outcome": "The top is a saddle that was converged on DFT's forces, with a negative curvature along its mode. DFT relaxations from its two sides gave the structures before and after it. Those could stop at 0.05 eV/Å, so either may be a shelf and no true minimum.", "top_above_the_reactants_eV": {"rev-vdW-DF2": 1.56, "r²SCAN+rVV10": 1.57, "optB88-vdW": 1.73, "RPBE": 2.11, "range": "0.55 eV, 32% of their mean size (0.17 eV without RPBE)"}, "reaction_energy_eV": {"rev-vdW-DF2": 0.24, "r²SCAN+rVV10": 0.16, "optB88-vdW": 0.36, "RPBE": 0.74, "range": "0.58 eV, 155% of their mean size (0.20 eV without RPBE)", "signs": "agree"}, "rates": {"about": "By transition-state theory, at kT/h over the highest in free energy of the top and the two sides, with no tunnelling, diffusion or count of equivalent paths. Where two fragments meet, a constant is per site, and is to be multiplied by both coverages. The adsorbate's atoms vibrate harmonically on a rigid slab, with imaginary modes and those under 50 cm⁻¹ raised to that, which understates the entropy of what is loosely bound.", "°C": [200, 300, 400], "forward": {"rev-vdW-DF2_zero_point_change_to_the_top_eV": -0.18, "rev-vdW-DF2_prefactor_over_the_top_at_300_°C_per_s": "9.0e+12", "log10_rate_constant_per_s": {"rev-vdW-DF2": [-1.8, 0.9, 2.7], "r²SCAN+rVV10": [-1.9, 0.7, 2.6], "optB88-vdW": [-3.6, -0.6, 1.4], "RPBE": [-7.7, -4.0, -1.4], "range": [5.9, 4.9, 4.1], "range_without_RPBE": [1.8, 1.5, 1.3]}}, "backward": {"rev-vdW-DF2_zero_point_change_to_the_top_eV": -0.14, "rev-vdW-DF2_prefactor_over_the_top_at_300_°C_per_s": "9.0e+12", "log10_rate_constant_per_s": {"rev-vdW-DF2": [0.4, 2.6, 4.2], "r²SCAN+rVV10": [-0.6, 1.8, 3.4], "optB88-vdW": [-0.2, 2.1, 3.8], "RPBE": [-0.2, 2.1, 3.7], "range": [1.0, 0.8, 0.8], "range_without_RPBE": [1.0, 0.8, 0.8]}}}, "in_rev-vdW-DF2": {"apart": {"cyclo[CH(O)CHCHCHCH]*": "O to 1 Ru; C to 1 Ru (×4)", "O*": "O to 2 Ru", "OH*": "O to 2 Ru", "cyclo[CCH(O)CHCHCH]*": "O to 2 Ru; C to 2 Ru; C to 1 Ru (×3)"}, "along_the_path": {"before": {"eV_against_the_top_on_the_structures_mesh": -0.59, "parting_C10–H11_Å": 1.11, "forming_H11–O12_Å": 2.09, "bonded": "O to 2 Ru (×2); C to 1 Ru (×2); C to 2 Ru (×2)"}, "top": {"eV_against_the_top_on_the_structures_mesh": 0.0, "parting_C10–H11_Å": 1.38, "forming_H11–O12_Å": 1.32, "bonded": "O to 2 Ru; C to 1 Ru (×3); C to 2 Ru; H to 1 Ru; O to 1 Ru"}, "after": {"eV_against_the_top_on_the_structures_mesh": -0.99, "parting_C10–H11_Å": 2.63, "forming_H11–O12_Å": 0.98, "bonded": "O to 2 Ru (×2); C to 1 Ru (×3); C to 2 Ru"}}, "at_the_top": {"bonds_to_the_slab_Å": {"O1–Ru(s)": [2.07, 2.13], "C4–Ru(s)": [2.15], "C6–Ru(s)": [2.42], "C8–Ru(s)": [2.25], "C10–Ru(s)": [2.17, 2.19], "H11–Ru(s)": [1.95], "O12–Ru(s)": [1.86]}, "own_bonds_Å": {"O1–C2": 1.43, "C2–C4": 1.53, "C4–C6": 1.47, "C6–C8": 1.44, "C2–C10": 1.54, "C8–C10": 1.5, "C10–H11": 1.38}, "bader_charge_e": -1.65, "bader_charges_e": {"O1": -0.99, "C2": 0.51, "C4": -0.14, "C6": -0.14, "C8": -0.12, "C10": -0.41, "O12": -0.87}, "work_function_eV": {"clean": 4.87, "with_it": 4.71}, "d_band_centre_of_the_bonded_atoms_when_clean_eV": -1.44, "largest_move_of_a_slab_atom_Å": 0.11, "wavenumbers_cm-1": "1441i 66 114 186 217 266 303 327 391 414 477 543 595 623 686 702 734 799 887 905 949 967 986 1019 1053 1096 1161 1210 1253 1276 1283 1341 2825 3000 3016 3072", "structure_Å": "O1 0.00 0.00 0.65; C2 -0.38 -1.20 1.32; H3 -0.02 -1.09 2.37; C4 -1.90 -1.44 1.30; H5 -2.51 -0.81 1.96; C6 -2.08 -2.89 1.39; H7 -2.83 -3.36 2.03; C8 -0.85 -3.55 1.03; H9 -0.56 -4.53 1.43; C10 0.16 -2.50 0.71; H11 1.19 -3.18 1.33; O12 2.11 -4.11 1.53; Ru(s) -0.45 0.11 -1.43; Ru(s) 1.87 0.35 -0.15; Ru(s) -2.54 -1.46 -0.76; Ru(s) -2.18 -4.14 -0.68; Ru(s) -0.13 -2.61 -1.44; Ru(s) 2.18 -2.37 -0.14; Ru(s) 2.49 -5.01 -0.06"}}, "run_times": ["a search for a fragment's poses with the learned potential PET-MAD (91 atoms): 843 s on 16 vCPUs (Intel Xeon).", "a search for a step's saddles with the learned potential PET-MAD (92 atoms): 1,528 s on 16 vCPUs (AMD EPYC).", "rev-vdW-DF2 search for a saddle and its ends in our DFT code, with the learned potential PET-MAD choosing the steps (92 atoms): 1,270 s on 16 vCPUs (Intel Xeon).", "rev-vdW-DF2 relaxation of a slab in our DFT code (80 atoms): 45 s on 16 vCPUs (AMD EPYC).", "rev-vdW-DF2 single point on a slab in our DFT code, with a search for lower electronic states, 3 runs (80 to 92 atoms): 29 to 407 s each on 16 vCPUs (AMD EPYC).", "r²SCAN+rVV10 single point on a slab in our DFT code, with a search for lower electronic states, 2 runs (80 to 92 atoms): 156 to 211 s each on 16 vCPUs (AMD EPYC).", "optB88-vdW single point on a slab in our DFT code, with a search for lower electronic states, 2 runs (80 to 92 atoms): 52 to 54 s each on 16 vCPUs (AMD EPYC).", "RPBE single point on a slab in our DFT code, with a search for lower electronic states, 2 runs (80 to 92 atoms): 37 to 67 s each on 16 vCPUs (AMD EPYC).", "searches for saddles and their ends with a learned potential, and not DFT (92 atoms): 25 s on one shared H100.", "rev-vdW-DF2 force constants of an adsorbate by finite differences in our DFT code, 2 runs (92 atoms): 1,566 to 1,870 s each on 16 vCPUs (Intel Xeon)."]}